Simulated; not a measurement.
{"formula": "RbBaRhF6", "space_group": "F-43m", "property": "relaxed structure and formation energy", "method": {"name": "r²SCAN", "program": "dft", "known_error": "On oxides and halides in our tests, it missed measured formation enthalpies by 0.07 eV per atom and volumes by 1% on average. Its competing phases and elements may have used any of our builds. Put on one zero, their energies agreed within 0.13 meV per atom in nine of ten, but about one magnetic run in fifty ended in another state."}, "notes": ["A learned potential took the relaxation's first steps, and DFT finished it. No distortion of lower symmetry was looked for, except any that an order of spins or orbitals brings, so the crystal may be unstable against one.", "The hull is built from a list of measured and predicted phases of these elements, in the same method. Most of those were relaxed by a learned potential and then loosely by DFT, which in a few left the potential's cell as it was.", "In our tests the cohesive energies of 22 transition metals missed by 0.4 eV per atom on average, and a compound carries its elements' errors in proportion.", "The formation energy is relative to bcc Rb, bcc Ba, fcc Rh and F₂ molecules.", "Our list of phases has no other structure of this formula, so none was compared.", "In our tests on compounds of Rh, Ir, Pd, Pt or Au with oxygen or a halogen, the gap in r²SCAN was typically 30 to 50% narrower than HSE06's, which may itself be too wide."], "structure": {"cell": {"a": 8.251}, "sites": [["Rb", "4a", 0, 0, 0], ["Ba", "4b", 0.5, 0.5, 0.5], ["Rh", "4c", 0.25, 0.25, 0.25], ["F", "24g", 0.0107, 0.25, 0.25]], "relaxed_in": "r²SCAN", "before_relaxation": {"source": "a calculated one, made by putting other elements into a structure from the Materials Project or the Crystallography Open Database and relaxing it with the learned potential PET-OMat", "space_group": "F-43m", "cell": {"a": 8.42}, "sites": [["Rb", "4a", 0, 0, 0], ["Ba", "4b", 0.5, 0.5, 0.5], ["Rh", "4c", 0.25, 0.25, 0.25], ["F", "24g", 0.0129, 0.25, 0.25]]}}, "values": {"formation_energy_eV_per_atom": -2.942, "energy_above_hull_meV_per_atom": 0, "cohesive_energy_eV_per_atom": 4.44, "band_gap_eV": 2.77, "gap_is_direct": true, "least_direct_gap_eV": 2.77, "density_g_per_cm3": 5.2, "volume_Å3_per_atom": 15.61, "magnetic_order": "none", "dimensions_of_bonding": 3, "is_polar": false, "nearest_neighbours_Å": {"Rh–F": 1.97, "Ba–F": 2.92, "Rb–F": 2.92}, "neighbours": {"Rb": "12 F at 2.92 Å [RbF₁₂ cuboctahedron]", "Ba": "12 F at 2.92 Å [BaF₁₂ cuboctahedron]", "Rh": "6 F at 1.97 Å [RhF₆ octahedron]", "F": "1 Rh at 1.97 Å, 2 Rb at 2.92 Å and 2 Ba at 2.92 Å"}, "shortest_distances_of_other_pairs_Å": {"Rb–Rh": 3.57, "Ba–Rh": 3.57}, "lowest_mixture_of_other_formulas": [{"formula": "Rb2RhF5", "space_group": "P2_12_12_1", "share_of_atoms": 0.444, "formation_energy_eV_per_atom": -2.502, "structure_is_by_analogy": true}, {"formula": "BaRhF5", "space_group": "P2_12_12_1", "share_of_atoms": 0.389, "formation_energy_eV_per_atom": -2.91, "structure_is_by_analogy": true}, {"formula": "BaF2", "space_group": "Fm-3m", "share_of_atoms": 0.167, "formation_energy_eV_per_atom": -4.183, "structure_is_from": "the Materials Project"}], "energy_above_that_mixture_meV_per_atom": -1}, "notes_on_the_results": {"notes": ["Through its 12 F, Ba shares faces with 4 Rh, and corners with 12 Ba. Through its 6 F, Rh shares faces with 4 Ba. That count leaves out Rb.", "No moments survive from a start with parallel spins.", "The band gap is direct, at X."]}, "run_times": {"relaxation_and_ground_state": ["The learned potential PET-MAD, first guess at the structure, which DFT may not use (9 atoms): 12 s on 4 vCPUs (Intel Xeon).", "r²SCAN single point, 2 runs (9 atoms): 9 s (7×7×7 k-mesh) and 12 s (4×4×4 k-mesh, spin-polarised) on 4 vCPUs (Intel Xeon).", "r²SCAN relaxation (9 atoms, 4×4×4 k-mesh, 4 steps): 11 s on 4 vCPUs (Intel Xeon).", "r²SCAN single point with band energies, 3 runs (9 atoms, 4×4×4 k-mesh): from 7 s (bands at 11 k-points) to 10 s (bands at 33 k-points) on 4 vCPUs (Intel Xeon), summing to 24 s.", "Together these used 4.5 vCPU-minutes."]}}